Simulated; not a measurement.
{"formula": "Rh4Si5", "space_group": "P2_1/m", "property": "dilute substitutional solute", "of": {"solute": "Ga"}, "method": {"name": "r²SCAN supercell, relaxed in a fixed cell and corrected for its strain", "program": "dft", "known_error": "In pure non-magnetic metals, plain r²SCAN missed 22 measured heats of solution by 0.13 eV on average and up to 0.5, 32 changes of volume by 0.6 Å³ and up to 3.8, with transition metals' the worst, and 18 bindings with a vacancy by 0.07 eV and up to 0.2, and all three heats at saturation were 0.3 to 0.7 eV too high; no compound was checked."}, "notes": ["One atom of Ga took the place of one of Si or Rh in a supercell of 108 atoms that repeats every 11.9 Å, and the atoms were relaxed in the fixed cell. Each of nine unlike sites was calculated.", "An element's sites are numbered in the order in which the structure lists them."], "structure": {"cell": {"a": 5.941, "b": 3.528, "c": 12.334, "beta": 100.03}, "sites": [["Rh", "2e", 0.1065, 0.25, 0.2735], ["Rh", "2e", 0.209, 0.25, 0.0503], ["Rh", "2e", 0.2878, 0.25, 0.7302], ["Rh", "2e", 0.3001, 0.25, 0.5002], ["Si", "2e", 0.0236, 0.25, 0.8601], ["Si", "2e", 0.4653, 0.25, 0.2237], ["Si", "2e", 0.4877, 0.25, 0.9227], ["Si", "2e", 0.6382, 0.25, 0.6356], ["Si", "2e", 0.8943, 0.25, 0.4235]], "relaxed_in": "r²SCAN", "starting_structure": "a calculated one from the Materials Project"}, "values": {"replaces": "Si", "site": ["Si", "2e", 0.4877, 0.25, 0.9227], "heat_of_solution_from_its_element_eV": -0.26, "chemical_potential_of_the_replaced_atom_for_that_heat_from_its_element_eV": -0.1, "heat_of_solution_at_saturation_eV": -0.19, "change_of_volume_Å3_per_solute_atom": 1.3}, "ground_state": {"method": "r²SCAN", "program": "dft", "energy_above_hull_meV_per_atom": 0, "magnetic_order": "none"}, "notes_on_the_results": {"notes": ["Its heat of solution on Si3 is −0.26 eV, counted from α-Ga (space group Cmce), so dissolving it gives off heat. That is for the growth of the host that favours the solute most, with a chemical potential, counted from the element at 0 K, of −0.10 eV for Si, in equilibrium with solid RhSi from the Materials Project. The heat would be 0.06 eV on Si1, 0.33 eV on Si4, 0.46 eV on Si5, 0.51 eV on Si2, 1.02 eV on Rh4, 1.55 eV on Rh3, 1.77 eV on Rh1 and 1.98 eV on Rh2, in the growth that favours each. So those differences needn't be site preferences. The Ga prefers the site of Si3 to that of Rh4 by 1.31 eV where the host is grown poorest in Si, and the site of Si3 to that of Rh4 by 1.25 eV where it is poorest in Rh. At saturation the heat on Si3 is −0.19 eV, with chemical potentials, counted from the elements at 0 K, of −0.06 eV for Ga and −0.10 eV for Si, in equilibrium with solid RhSi from the Materials Project and solid Rh₄Ga₂₁ from the Materials Project. With little or no cost even then, it may dissolve far beyond the dilute limit, or form a compound that isn't listed.", "With the Ga on Si3, relaxing moves the nearest atoms: 4 Rh by 0.10 Å outwards on average; 5 Si by 0.01 Å inwards on average. The Ga ends 0.04 Å off the site, and as nearest neighbours has 4 Rh at 2.55 to 2.61 Å and 5 Si at 2.57 to 2.72 Å. By the cell's stress and the host's bulk modulus, each atom of Ga would swell the crystal by 1.3 Å³, or 9% of a mean atom's volume. This state has no moments, and no run started with one on the solute.", "On Si1 the Ga would change the volume by +2.8 Å³, and has 6 Rh at 2.51 to 2.64 Å and 1 Si at 2.79 Å. On Si4 it would change the volume by +2.4 Å³, and has 6 Rh at 2.46 to 2.67 Å and 2 Si at 2.64 Å. On Si5 it would change the volume by +2.4 Å³, and has 6 Rh at 2.48 to 2.67 Å and 2 Si at 2.75 Å. On Si2 it would change the volume by +1.8 Å³, and has 4 Rh at 2.39 to 2.50 Å and 4 Si at 2.57 to 2.62 Å. On Rh4 it would change the volume by +2.7 Å³, and has 6 Si at 2.50 to 2.70 Å and 4 Rh at 2.74 to 2.80 Å.", "No site between the atoms was calculated. Each cell was relaxed again after the Ga had been pushed 0.3 Å off its place, so that no symmetry could hold it. That gained no more than 0.02 eV. A lower form may still have been missed. Zero-point motion and the entropy of vibrations are left out."]}, "run_times": {"this_property": ["Choice of a supercell: 2 s on 16 vCPUs (AMD EPYC).", "r²SCAN single point, 21 runs: from 15 s (18 atoms, 576 k-points) to 4.7 min (108 atoms, 96 k-points) on 16 vCPUs, summing to 52 min.", "r²SCAN relaxation in a fixed cell, 27 runs (108 atoms, 12 k-points): from 45 s to 3.0 min (both of those: 4 steps) on 16 vCPUs, summing to 38 min.", "Together these used 24 vCPU-hours.", "Its runs, timed or not, include those on the perfect crystal, but not any shared ones behind its elements' energies and its competing phases."]}}